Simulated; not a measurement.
{"formula": "C6H15N3O9", "space_group": "P2_1", "property": "refractive index and optical absorption", "method": {"name": "r²SCAN+rVV10 by independent particles, moved to HSE06's gap, without excitons, local fields, phonons or spin–orbit coupling", "program": "dft", "known_error": "In our tests on three crystals of molecules or rare-gas atoms the refractive index was 6 to 9% too high, partly because their relaxed cells are denser than the measured ones."}, "notes": ["The nitrate ion also absorbs light near 4.1 eV, by an excitation within the ion, which a band gap leaves out (in water at 303 nm: Holliman et al., 2017, Sci. Rep. 7, 11105).", "The onsets rest on HSE06's gap, which is too narrow in such crystals, and leave out excitons, which lower a real edge and so take back much of that error, or reverse it. In our two tests, that gap lay 0.3 and 0.4 eV above the measured edge of absorption.", "Coordinates of k are in the reciprocal axes of the conventional cell.", "The remaining notes are on the crystal's structure and ground state.", "In a crystal of molecules, the gap in r²SCAN+rVV10 was typically 35 to 45% narrower than by G₀W₀ in our tests."], "structure": {"cell": {"a": 5.847, "b": 8.011, "c": 11.343, "beta": 99.74}, "sites": [["C", "2a", 0.0478, 0, 0.3626], ["C", "2a", 0.2329, 0.8892, 0.4337], ["C", "2a", 0.3001, 0.15, 0.8502], ["C", "2a", 0.3552, 0.1822, 0.9837], ["C", "2a", 0.3897, 0.6492, 0.966], ["C", "2a", 0.4601, 0.8988, 0.3846], ["H", "2a", 0.0332, 0.1184, 0.0251], ["H", "2a", 0.139, 0.5163, 0.8013], ["H", "2a", 0.1145, 0.9357, 0.5943], ["H", "2a", 0.1151, 0.17, 0.8179], ["H", "2a", 0.1696, 0.7605, 0.4275], ["H", "2a", 0.222, 0.9524, 0.0324], ["H", "2a", 0.2564, 0.0981, 0.1382], ["H", "2a", 0.2304, 0.9173, 0.8195], ["H", "2a", 0.3303, 0.0605, 0.5721], ["H", "2a", 0.2918, 0.328, 0.4884], ["H", "2a", 0.3186, 0.3125, 0.002], ["H", "2a", 0.3844, 0.8605, 0.6136], ["H", "2a", 0.3977, 0.2397, 0.8066], ["H", "2a", 0.4206, 0.8743, 0.2888], ["H", "2a", 0.4655, 0.5238, 0.6025], ["O", "2a", 0.0079, 0.958, 0.25], ["O", "2a", 0.0474, 0.6126, 0.5915], ["O", "2a", 0.0683, 0.3628, 0.177], ["O", "2a", 0.1793, 0.449, 0.3599], ["O", "2a", 0.2407, 0.716, 0.0179], ["O", "2a", 0.3518, 0.5554, 0.8752], ["O", "2a", 0.3678, 0.9867, 0.8216], ["O", "2a", 0.3653, 0.2497, 0.2869], ["O", "2a", 0.3759, 0.2788, 0.5623], ["N", "2a", 0.204, 0.3539, 0.2734], ["N", "2a", 0.2055, 0.0787, 0.0483], ["N", "2a", 0.2686, 0.9389, 0.5615]], "relaxed_in": "r²SCAN+rVV10", "starting_structure": "a measured one from the Crystallography Open Database"}, "values": {"refractive_index_at_long_wavelengths": 1.6, "electronic_permittivity": 2.56, "refractive_index_at_589_nm": 1.61, "refractive_index_at_589_nm_by_polarisation": {"along b": 1.6, "at 23° from a": 1.6, "at 33° from c": 1.65}, "birefringence_at_long_wavelengths": 0.05, "birefringence_at_589_nm": 0.054, "abbe_number": 58, "onset_of_direct_absorption_at_1_per_μm_eV": 5.55, "onset_above_band_gap_eV": 0.24, "onset_of_direct_absorption_at_10_per_μm_eV": 6.5, "direct_absorption_at_589_nm_per_μm": 0, "efficiency_of_an_ideal_solar_cell_0.5_μm_thick_by_direct_absorption_percent": 0.0}, "ground_state": {"method": "r²SCAN+rVV10", "program": "dft", "energy_above_hull_meV_per_atom": 260, "magnetic_order": "none"}, "notes_on_the_results": {"notes": ["Every transition is moved up by 1.36 eV, which makes the least direct gap 5.32 eV, as in HSE06. That is also its band gap, to within 0.02 eV.", "The transition across r²SCAN+rVV10's least direct gap, at the zone-boundary point k = (0.5, 0, −0.5), is weak: its Kane energy 2|p|²/m is 0.01 eV, as a mean over polarisations. The first transition at that point whose mean Kane energy is 1 eV or more lies 1.45 eV higher.", "Some polarisation reaches 1 per μm at 5.34 eV, and at 5.70 eV all of them do, a spread of 0.35 eV. The first polarisation lies at 46° from c and the last at 21° from a, 76° apart. In between, the strongest absorption falls back to 1.2 per μm, at 5.48 eV.", "Up to 12 eV, the mean ε₂, smoothed by 0.1 eV, has peaks of 2.5 at 6.9 eV, 2.6 at 8.3 eV and 2.1 at 10.6 eV."]}, "run_times": {"this_property": ["HSE06 single point with band energies (66 atoms, 18 k-points, bands at 9 k-points): 58 s on 16 vCPUs (AMD EPYC).", "r²SCAN+rVV10 single point with independent-particle optics (66 atoms, 36 k-points, 249 bands, k·p interpolation between the k-points): 33 s on 16 vCPUs (AMD EPYC).", "r²SCAN+rVV10 single point with independent-particle optics (66 atoms, 36 k-points, 1 k-point for the optics, 93 empty bands): 32 s on 16 vCPUs (Intel Xeon).", "Together these used 33 vCPU-minutes."]}}